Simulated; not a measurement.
{"formula": "BaSrZnGa", "space_group": "R3m", "property": "one free layer's structure and bands, and the energy to peel it off the crystal", "method": {"name": "r²SCAN+rVV10", "program": "dft", "known_error": "Layers with moments or a Hubbard U are all but untested against measurement, and in our tests of r²SCAN+rVV10 on others its exfoliation energies lay within the wide scatter of measurements for three crystals and 35% under the one measurement for a fourth, and of gapless layers only graphene has been compared, whose work function it put 0.3 eV too low."}, "notes": ["The layer is polar, so its work functions are for its lower face and then its upper one, by the heights in its structure.", "The layer's values leave out spin–orbit coupling.", "The free layer keeps the order of spins that it has within the crystal, and no other was tried.", "r²SCAN can give a metal moments that the real one lacks, so the layer's may be false, and so may the bands that it has with them.", "The layer was relaxed with about 14 Å of vacuum between its images, keeping its symmetry, and wasn't tested for distortions or unstable vibrations. Its cell is converged to about 0.3% by its stress, with any steps made between relaxations in fixed cells.", "The space group and the ground state are the bulk crystal's, as are the sizes of the errors in the later notes, though their warnings about the method hold for the layer too.", "The remaining notes are on the crystal's structure and ground state.", "r²SCAN+rVV10 can give a metal moments that are too large, or that the real one lacks, and can choose the wrong order."], "caution": "Some of these results are doubtful; see the notes after them.", "values": {"exfoliation_energy_meV_per_Å2": 37.3, "exfoliation_energy_meV_per_atom": 162, "layer_band_gap_eV": 0.0, "layer_states_at_fermi_level_per_eV_per_atom": 0.65, "layer_work_function_eV": [2.59, 2.63], "layer_step_in_vacuum_level_eV": 0.03, "layer_magnetic_order": "ferromagnetic", "layer_net_moment_μB_per_formula_unit": 0.64, "layer_thickness_between_outermost_nuclei_Å": 4.15, "layer_strain_when_freed_percent": 1.1, "layer_spacing_in_the_crystal_Å": 8.3, "shortest_contact_between_layers_Å": 4.74}, "structure": {"free_layer": {"layer_group_in_its_standard_setting": "p3m1", "cell": {"a": 4.533, "b": 4.533, "gamma": 120.0}, "columns": ["element", "x", "y", "height_Å"], "atoms": [["Ba", 0.0, 0.0, -2.074], ["Sr", 0.0, 0.0, 2.074], ["Zn", 0.3333, 0.6667, 0.15], ["Ga", 0.6667, 0.3333, 0.136]], "relaxed_in": "r²SCAN+rVV10"}, "bulk_crystal": {"cell": {"a": 4.483, "c": 24.904}, "sites": [["Ba", "3a", 0, 0, 0], ["Sr", "3a", 0, 0, 0.1739], ["Zn", "3a", 0, 0, 0.4257], ["Ga", "3a", 0, 0, 0.7581]], "relaxed_in": "r²SCAN+rVV10", "starting_structure": "a calculated one from the Alexandria database"}}, "ground_state": {"method": "r²SCAN+rVV10", "program": "dft", "energy_above_hull_meV_per_atom": 15, "magnetic_order": "ferromagnetic", "kind_of_order_is_decided_in_this_method": false}, "notes_on_the_results": {"notes": ["Those differ slightly, which adds to the error of any difference between the runs, and can by itself fail a check.", "The shortest contact between the crystal's layers is Ba–Sr, which may be partly a chemical bond, unlike those in the van der Waals crystals of our tests.", "The remaining notes are on the crystal's structure and ground state.", "The magnetic order is undecided, since no order with opposed spins was tried."]}, "run_times": {"this_property": ["r²SCAN+rVV10 single point, 5 runs (4 atoms, 1,352 k-points, spin-polarised): 42 to 78 s each on 16 vCPUs (AMD EPYC), summing to 4.8 min.", "r²SCAN+rVV10 single point, 2 runs (4 atoms, spin-polarised, cell with vacuum): 73 s (144 k-points) and 7.4 min (169 k-points) on 4 vCPUs (AMD EPYC).", "r²SCAN+rVV10 relaxation in a fixed cell, with its SCF unconverged (4 atoms, 169 k-points, spin-polarised, cell with vacuum): 92 s on 16 vCPUs (AMD EPYC).", "r²SCAN+rVV10 relaxation in a fixed cell, 3 runs (4 atoms, 169 k-points, spin-polarised, cell with vacuum): from 64 s (3 steps) to 2.6 min (4 steps) on 16 vCPUs (AMD EPYC), summing to 4.9 min.", "r²SCAN+rVV10 single point with band energies (4 atoms, 144 k-points, bands at 111 k-points, spin-polarised, cell with vacuum): 51 s on 16 vCPUs (AMD EPYC).", "Together these used 3.8 vCPU-hours."]}}